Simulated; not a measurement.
{"formula": "IrSiS", "space_group": "P2_1/c", "property": "point defect", "of": {"defect": "Se on S's site"}, "method": {"name": "HSE06 supercell at one k-point, with the atoms held where r²SCAN left them after a search in PBEsol, and corrected for its size", "program": "VASP 6.6.1, with our DFT code for the band gap and the permittivities, and pydefect 0.10.1 for the correction"}, "notes": ["Charges from +2 to −2 were calculated, in a supercell of 72 atoms whose images lie 11.2 Å apart. There, at one mean-value k-point, away from Γ, VASP relaxed 15 defect structures with PBEsol, and then, with r²SCAN, the best at each charge that the defect held. A relaxation stops, often at its first step in the second functional, once it is predicted to gain under 4 meV more in the first or 8 meV in the second, and that gain is counted. One that runs out of steps may have up to 50 meV left. The size correction (after Kumagai and Oba) uses a static permittivity of 15.9 to 17.2 by axis.", "An electron that might trap itself beside it wasn't sought. Only the nearest neighbours are listed, so longer bonds may be left out.", "The remaining notes are on the crystal's structure and ground state.", "The gap in r²SCAN is typically 20 to 30% too narrow, by our tests."], "structure": {"cell": {"a": 5.861, "b": 5.896, "c": 5.954, "beta": 111.6}, "sites": [["Ir", "4e", 0.2283, 0.005, 0.2079], ["Si", "4e", 0.1606, 0.1304, 0.8164], ["S", "4e", 0.3392, 0.6126, 0.1355]], "relaxed_in": "r²SCAN", "starting_structure": "a guess, made by putting other elements into another crystal's structure, and relaxing or resizing it with learned potentials"}, "values": {"host_band_gap_eV": 1.81, "stable_charges": [0], "transition_levels": []}, "ground_state": {"method": "r²SCAN", "program": "our DFT code", "energy_above_hull_meV_per_atom": 0, "magnetic_order": "none"}, "notes_on_the_results": {"notes": ["VASP then ran HSE06 on one of the defect's structures and on the perfect cell, with the atoms held. Those are the states that were stable in r²SCAN or might become so, and the hybrid hasn't tested any other charge. The valence-band top is the perfect cell's highest level, moved by r²SCAN's step from its k-point to the true top, and the gap of 1.8 eV is HSE06's by our DFT code. These values leave out spin–orbit coupling, which narrows the ground state's gap by 0.08 eV.", "The defect is neutral at every Fermi level, with no level found in the gap. No positive state was found to be stable in the gap. No negative state was found to be stable in the gap.", "Counting from the valence-band top, the study from r²SCAN's energies, in the same gap, has no level in the gap.", "At a charge of 0, it has 1 Si at 2.36 Å and 3 Ir at 2.50 to 2.53 Å, where S had 1 Si at 2.27 Å and 3 Ir at 2.44 to 2.48 Å."], "on_the_method": {"known_error": "This sort of defect wasn't checked systematically, but donors' levels deeper than 0.1 eV were 0.3 eV from measured ones on average, and anion vacancies' 0.5 eV."}}, "run_times": {"this_property": ["Our DFT code, r²SCAN single point (12 atoms, 48 k-points): 5 s on 4 vCPUs (AMD EPYC).", "Our DFT code, HSE06 single point with band energies (12 atoms, 80 k-points, bands at 7 k-points): 2.7 min on 16 vCPUs (Intel Xeon).", "Our DFT code, r²SCAN single point with band energies (12 atoms, 96 k-points, bands at 4 k-points): 16 s on 4 vCPUs (Intel Xeon).", "Our DFT code, r²SCAN DFPT Γ-point phonons, permittivity and Born charges with their ground state (12 atoms, 128 k-points, further k-points of its own for the field's response): 1.7 min on 16 vCPUs (AMD EPYC).", "pydefect, finite-size charge corrections, 12 runs: 2 to 3 s each on 4 vCPUs (AMD EPYC), summing to 26 s.", "Its runs, timed or not, include those on the perfect crystal, and the semilocal search for the defect's structures."]}}